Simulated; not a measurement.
{"formula": "NiPdGe", "space_group": "P4/nmm", "property": "electron–phonon coupling and superconductivity", "method": {"name": "Harmonic phonons and their coupling to the electrons by linear response in r²SCAN, without spin–orbit coupling, and then the isotropic Eliashberg equations, with an assumed μ* of 0.13, the conventional value (arXiv:cond-mat/9604124), which we take at the phonons' root mean square energy", "program": "dft", "known_error": "In our tests on 39 superconductors it gave 0.3 to 5.5 times the measured transition temperature, and typically 1.3 times, on 20 its λ was typically 1.5 times the value inferred from experiment, and a few metals that hardly superconduct, or don't, got transitions of up to 12 K."}, "notes": ["The mesh of phonons stands for a supercell 12 Å wide. The electrons' smearing of 0.4 eV, with which the phonons were calculated, can hide a weak charge-density wave. For the sums over the Fermi surface, the phonons and their coupling were interpolated onto a much denser mesh.", "A transition temperature of zero means that none was found down to 0.1 K."], "caution": "Some of these results are doubtful; see the notes after them.", "structure": {"origin_choice": 2, "cell": {"a": 3.609, "c": 6.214}, "sites": [["Ni", "2a", 0.75, 0.25, 0], ["Pd", "2c", 0.25, 0.25, 0.3604], ["Ge", "2c", 0.25, 0.25, 0.7561]], "relaxed_in": "r²SCAN", "starting_structure": "a calculated one from the Materials Project"}, "values": {"electron_phonon_coupling_lambda": 0.12, "lambda_by_the_element_that_moves": {"Ni": 0.03, "Pd": 0.06, "Ge": 0.03}, "three_lowest_branches_share_of_lambda_percent": 51, "most_strongly_coupled_share_of_the_zone_that_gives_half_of_lambda_percent": 31, "superconducting_temperature_K": 0.0, "superconducting_temperature_at_other_mu_star_K": {"0.10": 0, "0.16": 0}, "superconducting_temperature_anisotropic_K": 0.0, "sommerfeld_coefficient_with_phonon_enhancement_mJ_per_K2_per_mol_of_formula_units": 1.3, "states_of_both_spins_at_fermi_level_per_eV_per_atom": 0.16, "plasma_energy_eV": 3.4, "root_mean_square_fermi_speed_1e6_m_per_s": 0.62, "coupling_weighted_logarithmic_mean_phonon_energy_meV": 13, "coupling_weighted_root_mean_square_phonon_energy_meV": 17, "lambda_times_mean_square_phonon_energy_meV2": 35, "phonon_energy_below_which_half_of_lambda_lies_meV": 12, "highest_phonon_energy_meV": 38}, "ground_state": {"method": "r²SCAN", "program": "dft", "energy_above_hull_meV_per_atom": 0, "magnetic_order": "none"}, "notes_on_the_results": {"notes": ["With an eighth of the points on the mesh for the Fermi surface, λ comes out within 1%. The full mesh's density of states is within 3% of the converged one. The phonons' own mesh wasn't refined. At q = (0, 0, 0.5), q = (0.5, 0, 0), q = (0.5, 0, 0.5) and q = (0.5, 0.5, 0) in the reciprocal axes of the cell that is given, where a distortion would double the primitive cell, the phonons are merely interpolated, so an instability there could be missed.", "The remaining notes are on the crystal's structure and ground state.", "Learned potentials relaxed some other structures of this formula and put them higher, and DFT didn't calculate them, so one may still be lower."]}, "run_times": {"this_property": ["r²SCAN single point, 2 runs (6 atoms): 9 s (128 k-points) and 25 s (1,152 k-points) on 4 vCPUs (Intel Xeon).", "r²SCAN relaxation (6 atoms, 486 k-points, 3 steps): 10 s on 4 vCPUs (Intel Xeon Platinum 8488C).", "r²SCAN DFPT electron–phonon coupling with its ground state, Boltzmann resistivity and Eliashberg equations (6 atoms, 486 k-points, 18-point q-mesh, 9,216-point fine k- and q-mesh): 24 min on 60 vCPUs (Intel Xeon).", "Together these used 24 vCPU-hours."]}}